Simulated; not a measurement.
{"material": "amorphous Hf₀.₇Ga₀.₃O₁.₈₅ on SiGe₃", "family": "amorphous insulators on silicon, germanium and other cubic channels", "design": {"channel": "SiGe3", "host": "Hf", "guest": "Ga", "share": 0.3, "nitrogen": 0}, "what": "one periodic stack of amorphous Hf₀.₇Ga₀.₃O₁.₈₅ and SiGe₃(001), with two interfaces", "formula": "Ga14Hf32Ge64O101Si24", "method": "A stack is periodic, with two abrupt interfaces on SiGe₃(001), and has no native oxide, interlayer, hydrogen or fixed charge. The insulator has just enough extra anions to take the electrons of the faces' cut bonds. The channel is an unstrained, ordered cell of eight atoms, and not a random alloy. The insulator was melted and quenched between the faces by the learned potential PET-MAD, with every mass set to 25 u, under restraints that keep the channel whole, its back bonds free of anions, the anions apart and the film unpolarised. Then r²SCAN relaxed it for up to about eight steps at one k-point, with the channel's inner planes held, and lined up the two sides by the potentials at their atoms. The insulator's edges are medians over 6 cells of the glass alone, which PET-MAD quenched and r²SCAN relaxed. They are from PBE0 with 1/ε∞ of exact exchange, in one snapshot of PET-MAD's zero-point and 300 K vibrations. The channel's edges are HSE06's at r²SCAN's lattice, with the valence edge raised as spin–orbit coupling raises r²SCAN's. The code is our DFT code, but for the channel's lattice and spin–orbit shift and the glass's ε∞, which are VASP's.", "check_against_measurements": {"summary": "This method failed its check, against internal photoemission from one group on 12 channels and photoemission from seven groups on silicon. Between channels, a change in the insulator's conduction edge over the channel's valence edge was 0.68 eV off (root mean square), where 0.5 was allowed and predicting no change gives 0.70. A change of insulator was 0.69 eV off for electrons, against 0.64, and 0.87 for holes, against 0.92. Without silica, both were about twice as far off as predicting no change. Against internal photoemission, the conduction edges of insulators other than silica lay 0.5 eV too low on silicon, on average, and 0.5 eV too high on germanium. Barriers for holes were 0.7 eV too high on average, and Al₂O₃'s and HfO₂'s on silicon 0.9 to 2.3 eV too high. Nine of the alloy channels weren't compared, SiGe among them. The channel's gap, which the barrier for electrons subtracts, is unchecked, as are the density, the permittivity and the bonds.", "properties": {}}, "caveats": ["The potential feels no long-range field, and it sets where the ions near the interface end up, and so the interface's dipole. Melting eight pairs again in r²SCAN moved their mean barriers by up to 0.7 eV, and the standard errors leave that out.", "A stack has a gap if r²SCAN gives it over 0.3 eV at its one k-point. The others are averaged in, and the mean is unsound if they are the majority.", "By our own rule, a cell is partly crystallised if its cations' strongest Bragg peak is over half a perfect crystal's. Glassy ones have 0.15 to 0.4 of it, and some lie between.", "The hybrid's gaps of these glasses can miss those of real films by about 2 eV either way. Silica's is 9.9 eV against a measured 8.9 (Afanas'ev and Stesmans, 2000)."], "this_stack": {"electron_barrier_ev": 2.058, "hole_barrier_ev": 3.092, "r2scan_gap_at_one_k_point_ev": 1.102}, "mean_of_all_stacks": {"electron_barrier_ev": 1.971, "hole_barrier_ev": 3.18, "percent_with_a_gap": 90.0}, "partly_crystallised": false, "strongest_bragg_peak_of_the_cations": 0.315, "mean_atom_of_the_channel_faces": {"bonds_to_insulator_anions": 2.062, "bonds_to_insulator_cations": 0.0, "bonds_along_the_face": 0.0, "share_with_under_four_bonds": 0.0}, "largest_force_left_ev_angstrom": 0.109, "quench_ps": 14.4, "structure_from_learned_potential": {"lattice_angstrom": [[11.229, 0.0, 0.0], [0.0, 11.229, 0.0], [0.0, 0.0, 31.396]], "sites_fractional": [["Ge", 0.0178, 0.0239, 0.4458], ["Ge", 0.2182, 0.246, 0.4477], ["Ge", 0.0244, 0.5168, 0.4403], ["Ge", 0.2263, 0.7288, 0.4431], ["Ge", 0.5114, 0.002, 0.4469], ["Ge", 0.7315, 0.2212, 0.4448], ["Ge", 0.5195, 0.5232, 0.4492], ["Ge", 0.7358, 0.7423, 0.4446], ["Ge", 0.3625, 0.1208, 0.4066], ["Ge", 0.3731, 0.6188, 0.4017], ["Ge", 0.8697, 0.116, 0.3987], ["Ge", 0.8752, 0.6275, 0.4015], ["Si", 0.1304, 0.3797, 0.3963], ["Si", 0.127, 0.8801, 0.4016], ["Si", 0.6244, 0.3757, 0.4056], ["Si", 0.6253, 0.8756, 0.3996], ["Si", 0.2499, 0.998, 0.3582], ["Si", 0.2543, 0.4994, 0.3557], ["Si", 0.7468, 0.9949, 0.3559], ["Si", 0.7489, 0.4968, 0.3597], ["Ge", 0.9982, 0.2508, 0.3575], ["Ge", 1.0, 0.7556, 0.3582], ["Ge", 0.4969, 0.2497, 0.3614], ["Ge", 0.4975, 0.7496, 0.3581], ["Ge", 0.1264, 0.1236, 0.313], ["Ge", 0.3736, 0.3764, 0.313], ["Ge", 0.1264, 0.6236, 0.313], ["Ge", 0.3736, 0.8764, 0.313], ["Ge", 0.6264, 0.1236, 0.313], ["Ge", 0.8736, 0.3764, 0.313], ["Ge", 0.6264, 0.6236, 0.313], ["Ge", 0.8736, 0.8764, 0.313], ["Ge", 0.0014, 0.9986, 0.2672], ["Ge", 0.2486, 0.2514, 0.2672], ["Ge", 0.0014, 0.4986, 0.2672], ["Ge", 0.2486, 0.7514, 0.2672], ["Ge", 0.5014, 0.9986, 0.2672], ["Ge", 0.7486, 0.2514, 0.2672], ["Ge", 0.5014, 0.4986, 0.2672], ["Ge", 0.7486, 0.7514, 0.2672], ["Ge", 0.3736, 0.1236, 0.2225], ["Ge", 0.3736, 0.6236, 0.2225], ["Ge", 0.8736, 0.1236, 0.2225], ["Ge", 0.8736, 0.6236, 0.2225], ["Si", 0.1264, 0.3764, 0.2225], ["Si", 0.1264, 0.8764, 0.2225], ["Si", 0.6264, 0.3764, 0.2225], ["Si", 0.6264, 0.8764, 0.2225], ["Si", 0.2486, 0.9986, 0.1788], ["Si", 0.2486, 0.4986, 0.1788], ["Si", 0.7486, 0.9986, 0.1788], ["Si", 0.7486, 0.4986, 0.1788], ["Ge", 0.0014, 0.2514, 0.1788], ["Ge", 0.0014, 0.7514, 0.1788], ["Ge", 0.5014, 0.2514, 0.1788], ["Ge", 0.5014, 0.7514, 0.1788], ["Ge", 0.1264, 0.1236, 0.1341], ["Ge", 0.3736, 0.3764, 0.1341], ["Ge", 0.1264, 0.6236, 0.1341], ["Ge", 0.3736, 0.8764, 0.1341], ["Ge", 0.6264, 0.1236, 0.1341], ["Ge", 0.8736, 0.3764, 0.1341], ["Ge", 0.6264, 0.6236, 0.1341], ["Ge", 0.8736, 0.8764, 0.1341], ["Ge", 0.009, 0.9921, 0.0841], ["Ge", 0.2493, 0.2529, 0.0874], ["Ge", 0.0018, 0.5028, 0.0897], ["Ge", 0.2547, 0.7463, 0.0862], ["Ge", 0.5018, 0.9978, 0.0886], ["Ge", 0.7521, 0.2483, 0.0892], ["Ge", 0.5052, 0.4951, 0.085], ["Ge", 0.7504, 0.7511, 0.0867], ["Ge", 0.375, 0.1195, 0.0432], ["Ge", 0.3698, 0.6114, 0.0383], ["Ge", 0.8783, 0.1281, 0.0439], ["Ge", 0.8786, 0.6242, 0.0418], ["Si", 0.1439, 0.4025, 0.0474], ["Si", 0.143, 0.868, 0.0363], ["Si", 0.6381, 0.3683, 0.041], ["Si", 0.6308, 0.8813, 0.0436], ["Si", 0.2906, 0.9766, 0.9941], ["Si", 0.2305, 0.5326, 0.9807], ["Si", 0.735, 0.0234, 0.002], ["Si", 0.7878, 0.4687, 0.0001], ["Ge", 0.0092, 0.2774, 0.0093], ["Ge", 0.0275, 0.7211, 0.9915], ["Ge", 0.5222, 0.2232, 0.9977], ["Ge", 0.4949, 0.7649, 0.9979], ["O", 0.4539, 0.0399, 0.7418], ["O", 0.1062, 0.341, 0.9], ["O", 0.0778, 0.4208, 0.725], ["Hf", 0.0142, 0.522, 0.6744], ["O", 0.8041, 0.8462, 0.7989], ["Ga", 0.1433, 0.9209, 0.6333], ["O", 0.6024, 0.5602, 0.7107], ["Hf", 0.8641, 0.7798, 0.6508], ["O", 0.8184, 0.846, 0.7119], ["O", 0.3457, 0.6255, 0.7386], ["Hf", 0.3151, 0.1026, 0.7072], ["O", 0.8079, 0.2195, 0.4926], ["Hf", 0.9256, 0.2271, 0.616], ["O", 0.7657, 0.7996, 0.4953], ["O", 0.4451, 0.2587, 0.9485], ["O", 0.4317, 0.3835, 0.5732], ["O", 0.6706, 0.7739, 0.8758], ["Ga", 0.62, 0.062, 0.5268], ["O", 0.2875, 0.6411, 0.9529], ["O", 0.5083, 0.6438, 0.7952], ["O", 0.2877, 0.014, 0.8183], ["O", 0.8675, 0.6013, 0.8959], ["O", 0.5456, 0.74, 0.9418], ["O", 0.8733, 0.1449, 0.8964], ["Hf", 0.0201, 0.2075, 0.8619], ["Hf", 0.3379, 0.6545, 0.8041], ["Ga", 0.4879, 0.3558, 0.9005], ["Ga", 0.8345, 0.9858, 0.913], ["Hf", 0.4078, 0.3816, 0.6473], ["Ga", 0.7248, 0.4801, 0.7407], ["O", 0.7783, 0.62, 0.7715], ["O", 0.9337, 0.6604, 0.7008], ["Hf", 0.9103, 0.0158, 0.7016], ["Hf", 0.4026, 0.8117, 0.5347], ["O", 0.088, 0.3162, 0.8143], ["O", 0.7965, 0.4482, 0.6863], ["O", 0.6384, 0.6241, 0.4586], ["Hf", 0.7466, 0.7029, 0.5488], ["Ga", 0.4261, 0.953, 0.7894], ["O", 0.5911, 0.3976, 0.6436], ["O", 0.6171, 0.1178, 0.4681], ["O", 0.6767, 0.0189, 0.8958], ["O", 0.3215, 0.8208, 0.7812], ["O", 0.4386, 0.8004, 0.6967], ["O", 0.8664, 0.3468, 0.5646], ["O", 0.6226, 0.2981, 0.8757], ["Hf", 0.2684, 0.9736, 0.8814], ["O", 0.1689, 0.1311, 0.8853], ["O", 0.7726, 0.117, 0.8193], ["O", 0.5565, 0.727, 0.5429], ["Hf", 0.6765, 0.5639, 0.6481], ["Hf", 0.2559, 0.6173, 0.6215], ["O", 0.5091, 0.9512, 0.5014], ["Ga", 0.6794, 0.056, 0.6144], ["Hf", 0.9591, 0.5001, 0.5771], ["Ga", 0.072, 0.2774, 0.7556], ["O", 0.3979, 0.8855, 0.981], ["O", 0.406, 0.2006, 0.6584], ["O", 0.1238, 0.6224, 0.4651], ["O", 0.8036, 0.3873, 0.7837], ["Ga", 0.8828, 0.9799, 0.818], ["O", 0.1997, 0.1932, 0.7386], ["Hf", 0.67, 0.6163, 0.9079], ["Hf", 0.7687, 0.2049, 0.763], ["O", 0.9327, 0.1904, 0.7415], ["Ga", 0.2396, 0.4857, 0.7309], ["O", 0.9557, 0.6622, 0.8185], ["O", 0.3203, 0.5782, 0.8617], ["O", 0.3052, 0.8065, 0.4821], ["O", 0.6788, 0.7466, 0.6573], ["O", 0.9906, 0.1211, 0.659], ["Hf", 0.1478, 0.9254, 0.7868], ["Hf", 0.2626, 0.7746, 0.7107], ["O", 0.0789, 0.9174, 0.5809], ["O", 0.4385, 0.5692, 0.6302], ["O", 0.9758, 0.9409, 0.7599], ["O", 0.9842, 0.3845, 0.634], ["O", 0.9064, 0.8958, 0.8723], ["O", 0.7866, 0.9618, 0.6491], ["Hf", 0.9326, 0.9591, 0.5532], ["O", 0.0862, 0.1619, 0.4683], ["Hf", 0.0111, 0.7403, 0.8759], ["Ga", 0.5086, 0.6811, 0.7304], ["O", 0.3745, 0.8069, 0.8857], ["O", 0.3298, 0.6567, 0.5623], ["Hf", 0.6593, 0.7445, 0.8098], ["O", 0.2495, 0.4295, 0.6173], ["Hf", 0.4876, 0.5512, 0.563], ["O", 0.6532, 0.3034, 0.729], ["O", 0.6869, 0.5688, 0.8453], ["O", 0.2572, 0.0299, 0.6499], ["Hf", 0.9611, 0.2788, 0.5162], ["Hf", 0.243, 0.2391, 0.934], ["Ga", 0.7128, 0.169, 0.8746], ["O", 0.1113, 0.7586, 0.758], ["O", 0.8748, 0.5936, 0.5342], ["O", 0.3332, 0.3323, 0.8786], ["O", 0.7375, 0.0621, 0.7243], ["O", 0.5422, 0.8935, 0.8255], ["O", 0.2809, 0.175, 0.5754], ["O", 0.4282, 0.0356, 0.8876], ["O", 0.2196, 0.9505, 0.7267], ["O", 0.5121, 0.5233, 0.9083], ["O", 0.7496, 0.0183, 0.5593], ["Hf", 0.6368, 0.9042, 0.6953], ["Hf", 0.265, 0.335, 0.557], ["O", 0.9624, 0.4084, 0.4732], ["O", 0.8145, 0.9486, 0.9679], ["Hf", 0.9781, 0.4684, 0.9184], ["O", 0.6084, 0.8082, 0.7498], ["O", 0.0884, 0.3896, 0.5487], ["O", 0.1833, 0.5956, 0.6867], ["O", 0.2577, 0.0418, 0.9493], ["Ga", 0.6959, 0.3095, 0.6732], ["O", 0.9729, 0.138, 0.5619], ["O", 0.553, 0.9997, 0.6477], ["O", 0.8488, 0.8116, 0.5837], ["O", 0.2762, 0.3097, 0.4931], ["O", 0.2381, 0.4998, 0.7918], ["O", 0.0157, 0.7717, 0.9385], ["O", 0.0101, 0.8843, 0.6674], ["O", 0.2592, 0.4053, 0.9605], ["O", 0.8515, 0.5983, 0.627], ["O", 0.4721, 0.5041, 0.5009], ["O", 0.9004, 0.3876, 0.9767], ["Hf", 0.5378, 0.8981, 0.8907], ["O", 0.3494, 0.3971, 0.7046], ["O", 0.6583, 0.5633, 0.5827], ["O", 0.0981, 0.2114, 0.9702], ["O", 0.9664, 0.9567, 0.4921], ["O", 0.0917, 0.5629, 0.8806], ["O", 0.3667, 0.9242, 0.5779], ["Hf", 0.9234, 0.7518, 0.7576], ["Ga", 0.3901, 0.6504, 0.9094], ["Hf", 0.3962, 0.076, 0.6082], ["O", 0.2344, 0.785, 0.6461], ["O", 0.0838, 0.565, 0.9744], ["O", 0.5519, 0.1215, 0.5749], ["O", 0.6374, 0.1163, 0.9813], ["O", 0.7247, 0.5324, 0.9603], ["O", 0.1417, 0.8425, 0.8499], ["Hf", 0.2058, 0.4374, 0.852], ["O", 0.0271, 0.0644, 0.8221], ["Hf", 0.8457, 0.5174, 0.8285], ["O", 0.0763, 0.597, 0.6134], ["O", 0.9022, 0.3803, 0.8692], ["O", 0.7547, 0.2013, 0.635]]}, "structure_after_r2scan": {"lattice_angstrom": [[11.229, 0.0, 0.0], [0.0, 11.229, 0.0], [0.0, 0.0, 31.396]], "sites_fractional": [["Ge", 0.0141, 0.026, 0.4461], ["Ge", 0.2138, 0.2473, 0.4483], ["Ge", 0.0215, 0.5188, 0.4412], ["Ge", 0.2201, 0.7309, 0.4435], ["Ge", 0.5073, 0.0064, 0.447], ["Ge", 0.7272, 0.2234, 0.4447], ["Ge", 0.5191, 0.5283, 0.451], ["Ge", 0.7319, 0.7461, 0.446], ["Ge", 0.3582, 0.1227, 0.4072], ["Ge", 0.3709, 0.6217, 0.4033], ["Ge", 0.8667, 0.1185, 0.3992], ["Ge", 0.872, 0.6304, 0.4032], ["Si", 0.1279, 0.3825, 0.3976], ["Si", 0.1238, 0.8823, 0.402], ["Si", 0.6216, 0.3799, 0.4069], ["Si", 0.6221, 0.8779, 0.4006], ["Si", 0.2491, 0.9979, 0.358], ["Si", 0.2545, 0.4994, 0.3562], ["Si", 0.7462, 0.9948, 0.356], ["Si", 0.7483, 0.4985, 0.3599], ["Ge", 0.9987, 0.2519, 0.3574], ["Ge", 0.9986, 0.7551, 0.3581], ["Ge", 0.4969, 0.2508, 0.3617], ["Ge", 0.4967, 0.7498, 0.3581], ["Ge", 0.1264, 0.1236, 0.313], ["Ge", 0.3736, 0.3764, 0.313], ["Ge", 0.1264, 0.6236, 0.313], ["Ge", 0.3736, 0.8764, 0.313], ["Ge", 0.6264, 0.1236, 0.313], ["Ge", 0.8736, 0.3764, 0.313], ["Ge", 0.6264, 0.6236, 0.313], ["Ge", 0.8736, 0.8764, 0.313], ["Ge", 0.0014, 0.9986, 0.2672], ["Ge", 0.2486, 0.2514, 0.2672], ["Ge", 0.0014, 0.4986, 0.2672], ["Ge", 0.2486, 0.7514, 0.2672], ["Ge", 0.5014, 0.9986, 0.2672], ["Ge", 0.7486, 0.2514, 0.2672], ["Ge", 0.5014, 0.4986, 0.2672], ["Ge", 0.7486, 0.7514, 0.2672], ["Ge", 0.3736, 0.1236, 0.2225], ["Ge", 0.3736, 0.6236, 0.2225], ["Ge", 0.8736, 0.1236, 0.2225], ["Ge", 0.8736, 0.6236, 0.2225], ["Si", 0.1264, 0.3764, 0.2225], ["Si", 0.1264, 0.8764, 0.2225], ["Si", 0.6264, 0.3764, 0.2225], ["Si", 0.6264, 0.8764, 0.2225], ["Si", 0.2486, 0.9986, 0.1788], ["Si", 0.2486, 0.4986, 0.1788], ["Si", 0.7486, 0.9986, 0.1788], ["Si", 0.7486, 0.4986, 0.1788], ["Ge", 0.0014, 0.2514, 0.1788], ["Ge", 0.0014, 0.7514, 0.1788], ["Ge", 0.5014, 0.2514, 0.1788], ["Ge", 0.5014, 0.7514, 0.1788], ["Ge", 0.1264, 0.1236, 0.1341], ["Ge", 0.3736, 0.3764, 0.1341], ["Ge", 0.1264, 0.6236, 0.1341], ["Ge", 0.3736, 0.8764, 0.1341], ["Ge", 0.6264, 0.1236, 0.1341], ["Ge", 0.8736, 0.3764, 0.1341], ["Ge", 0.6264, 0.6236, 0.1341], ["Ge", 0.8736, 0.8764, 0.1341], ["Ge", 0.0073, 0.9925, 0.0851], ["Ge", 0.2461, 0.2551, 0.0882], ["Ge", 0.9998, 0.5038, 0.0903], ["Ge", 0.2553, 0.7455, 0.0864], ["Ge", 0.4999, 0.9988, 0.0892], ["Ge", 0.7512, 0.2477, 0.0898], ["Ge", 0.5036, 0.4959, 0.0857], ["Ge", 0.7501, 0.7508, 0.0877], ["Ge", 0.3701, 0.1211, 0.044], ["Ge", 0.3712, 0.6121, 0.0382], ["Ge", 0.8758, 0.1262, 0.0442], ["Ge", 0.8753, 0.624, 0.0421], ["Si", 0.1399, 0.4034, 0.0473], ["Si", 0.1387, 0.8675, 0.0375], ["Si", 0.6345, 0.3675, 0.042], ["Si", 0.6295, 0.8806, 0.0451], ["Si", 0.2861, 0.976, 0.9964], ["Si", 0.2272, 0.5281, 0.9846], ["Si", 0.7314, 0.0215, 0.0035], ["Si", 0.7818, 0.4698, 0.0014], ["Ge", 0.0044, 0.2777, 0.0112], ["Ge", 0.0255, 0.7191, 0.9929], ["Ge", 0.5193, 0.2221, 0.9995], ["Ge", 0.4943, 0.7672, 0.9999], ["O", 0.4422, 0.042, 0.7435], ["O", 0.0984, 0.3399, 0.9016], ["O", 0.0645, 0.4226, 0.7265], ["Hf", 0.001, 0.5227, 0.6749], ["O", 0.7938, 0.8451, 0.8003], ["Ga", 0.1306, 0.924, 0.6342], ["O", 0.5903, 0.5615, 0.7126], ["Hf", 0.852, 0.7817, 0.6517], ["O", 0.8076, 0.8482, 0.7132], ["O", 0.3322, 0.6277, 0.7401], ["Hf", 0.3043, 0.1052, 0.7086], ["O", 0.8027, 0.2227, 0.4929], ["Hf", 0.9111, 0.2282, 0.6163], ["O", 0.7613, 0.807, 0.4967], ["O", 0.441, 0.2576, 0.9505], ["O", 0.4211, 0.3891, 0.575], ["O", 0.6603, 0.7724, 0.8762], ["Ga", 0.6105, 0.0664, 0.5275], ["O", 0.2827, 0.6371, 0.9556], ["O", 0.4956, 0.6443, 0.7969], ["O", 0.2788, 0.0151, 0.8204], ["O", 0.8594, 0.6004, 0.8979], ["O", 0.5459, 0.744, 0.9444], ["O", 0.8661, 0.1443, 0.8983], ["Hf", 0.0126, 0.2058, 0.8634], ["Hf", 0.3251, 0.6557, 0.8051], ["Ga", 0.4796, 0.3557, 0.9022], ["Ga", 0.8263, 0.985, 0.914], ["Hf", 0.3953, 0.3838, 0.6486], ["Ga", 0.712, 0.4798, 0.7423], ["O", 0.7682, 0.6194, 0.7729], ["O", 0.9243, 0.663, 0.7018], ["Hf", 0.8979, 0.0175, 0.7029], ["Hf", 0.3919, 0.8176, 0.5355], ["O", 0.0783, 0.3149, 0.8158], ["O", 0.7844, 0.4489, 0.6881], ["O", 0.6382, 0.6277, 0.4635], ["Hf", 0.7343, 0.7062, 0.5487], ["Ga", 0.4164, 0.9544, 0.7909], ["O", 0.5786, 0.3996, 0.6454], ["O", 0.6116, 0.1214, 0.4689], ["O", 0.6685, 0.0185, 0.8974], ["O", 0.3122, 0.8226, 0.7831], ["O", 0.4265, 0.8025, 0.6981], ["O", 0.8574, 0.3471, 0.5647], ["O", 0.6158, 0.2985, 0.8785], ["Hf", 0.2599, 0.9729, 0.8831], ["O", 0.1607, 0.1298, 0.8874], ["O", 0.7643, 0.1179, 0.8211], ["O", 0.5449, 0.7332, 0.5443], ["Hf", 0.6653, 0.5655, 0.6497], ["Hf", 0.2434, 0.6195, 0.622], ["O", 0.4982, 0.9565, 0.5019], ["Ga", 0.6665, 0.0575, 0.6155], ["Hf", 0.947, 0.5002, 0.5778], ["Ga", 0.061, 0.279, 0.7567], ["O", 0.3944, 0.886, 0.9841], ["O", 0.3944, 0.2024, 0.66], ["O", 0.1183, 0.6254, 0.4666], ["O", 0.7928, 0.387, 0.7854], ["Ga", 0.8731, 0.979, 0.8188], ["O", 0.1895, 0.1943, 0.7408], ["Hf", 0.6621, 0.6165, 0.9093], ["Hf", 0.7572, 0.2051, 0.7647], ["O", 0.9217, 0.1906, 0.7439], ["Ga", 0.2268, 0.488, 0.7318], ["O", 0.9461, 0.6613, 0.8199], ["O", 0.3106, 0.5771, 0.8626], ["O", 0.293, 0.8084, 0.484], ["O", 0.668, 0.7468, 0.6596], ["O", 0.9755, 0.1239, 0.66], ["Hf", 0.1386, 0.9273, 0.7884], ["Hf", 0.2505, 0.7776, 0.7115], ["O", 0.0635, 0.9192, 0.5824], ["O", 0.4243, 0.572, 0.6321], ["O", 0.9649, 0.9413, 0.7617], ["O", 0.9694, 0.3844, 0.6354], ["O", 0.8975, 0.8939, 0.8736], ["O", 0.7727, 0.9634, 0.6508], ["Hf", 0.9205, 0.96, 0.5526], ["O", 0.0811, 0.1641, 0.4695], ["Hf", 0.0022, 0.7397, 0.8771], ["Ga", 0.4954, 0.6821, 0.7317], ["O", 0.3665, 0.8048, 0.8887], ["O", 0.3191, 0.6619, 0.5637], ["Hf", 0.6486, 0.7431, 0.8104], ["O", 0.2373, 0.4319, 0.6186], ["Hf", 0.4759, 0.557, 0.5642], ["O", 0.6415, 0.3054, 0.7311], ["O", 0.6784, 0.5664, 0.8471], ["O", 0.2464, 0.0303, 0.6517], ["Hf", 0.9564, 0.2785, 0.5164], ["Hf", 0.2365, 0.2379, 0.9357], ["Ga", 0.7057, 0.1691, 0.8765], ["O", 0.102, 0.7601, 0.7599], ["O", 0.8627, 0.5959, 0.5357], ["O", 0.3252, 0.3325, 0.8807], ["O", 0.7255, 0.0634, 0.7263], ["O", 0.5318, 0.8937, 0.827], ["O", 0.2706, 0.1801, 0.5777], ["O", 0.4195, 0.0338, 0.89], ["O", 0.2097, 0.9526, 0.7286], ["O", 0.5032, 0.5239, 0.9104], ["O", 0.7395, 0.0225, 0.5606], ["Hf", 0.6248, 0.905, 0.6966], ["Hf", 0.256, 0.3388, 0.558], ["O", 0.9615, 0.4116, 0.4753], ["O", 0.8079, 0.9462, 0.9687], ["Hf", 0.9706, 0.4673, 0.9195], ["O", 0.5972, 0.8081, 0.751], ["O", 0.0789, 0.3906, 0.5507], ["O", 0.1716, 0.596, 0.6876], ["O", 0.2507, 0.039, 0.9514], ["Ga", 0.6822, 0.3102, 0.6751], ["O", 0.9611, 0.1376, 0.5628], ["O", 0.5404, 0.0012, 0.6493], ["O", 0.8342, 0.8135, 0.5849], ["O", 0.2682, 0.3109, 0.4945], ["O", 0.226, 0.5001, 0.7931], ["O", 0.0134, 0.7693, 0.9398], ["O", 0.998, 0.8868, 0.6689], ["O", 0.2543, 0.4025, 0.9624], ["O", 0.8407, 0.598, 0.629], ["O", 0.467, 0.5075, 0.5024], ["O", 0.8942, 0.3891, 0.9789], ["Hf", 0.5301, 0.8971, 0.8921], ["O", 0.3378, 0.3997, 0.706], ["O", 0.6455, 0.569, 0.5848], ["O", 0.0923, 0.2113, 0.9719], ["O", 0.9633, 0.958, 0.4925], ["O", 0.0836, 0.5615, 0.8821], ["O", 0.3526, 0.9267, 0.5795], ["Hf", 0.9132, 0.7522, 0.7584], ["Ga", 0.3785, 0.6472, 0.9105], ["Hf", 0.3843, 0.0777, 0.6095], ["O", 0.2199, 0.7868, 0.6473], ["O", 0.0802, 0.5647, 0.9774], ["O", 0.5401, 0.1218, 0.5761], ["O", 0.6332, 0.1145, 0.9835], ["O", 0.7158, 0.5321, 0.9621], ["O", 0.1342, 0.8404, 0.8514], ["Hf", 0.1967, 0.4364, 0.8531], ["O", 0.0188, 0.0613, 0.8246], ["Hf", 0.8366, 0.5157, 0.8298], ["O", 0.0636, 0.5977, 0.6147], ["O", 0.8941, 0.3796, 0.8706], ["O", 0.7413, 0.2031, 0.6365]]}, "definitions": "The barrier for holes is the channel's valence edge less the insulator's, and that for electrons is the insulator's conduction edge less the channel's. By our own rule, the glass's valence edge passes over one filled level for every 20 anions, which in oxides usually puts it 0.2 to 0.7 eV under the highest, and with nitrogen can put it further. Its conduction edge passes over up to as many empty levels that are spread over fewer than ten atoms.", "run_times": ["r²SCAN and HSE06 on the channel's crystal in our DFT code (8 atoms): 227 s on 16 vCPUs (AMD EPYC).", "melt, quench and vibrations of the glass with PET-MAD, 6 runs (114 atoms): 1,248 to 3,515 s each on 4 vCPUs (AMD EPYC, Intel Xeon).", "r²SCAN relaxation of the glass in our DFT code, 6 runs (114 atoms): 141 to 385 s each on 16 vCPUs (AMD EPYC).", "levels of the glass in our DFT code, once with HSE06 and twice with dielectric-dependent PBE0, 6 runs (114 atoms): 635 to 1,113 s each on 16 vCPUs (AMD EPYC, Intel Xeon).", "melt and quench of the insulator on the channel with PET-MAD, 10 runs (235 atoms): 595 to 1,484 s each on 16 vCPUs (AMD EPYC, Intel Xeon).", "r²SCAN relaxation of the stack in our DFT code, 10 runs (235 atoms): 213 to 1,477 s each on 16 vCPUs (AMD EPYC, Intel Xeon)."]}